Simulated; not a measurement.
{"formula": "K2UO2F4", "space_group": "C2/m", "property": "band gap", "method": {"name": "HSE06, without phonons or spin–orbit coupling, but for the values that name the coupling", "program": "our DFT code", "known_error": ""}, "notes": ["The change that spin–orbit coupling makes to the gap is from HSE06 made self-consistent with it.", "Coordinates of k are in the reciprocal axes of the conventional cell."], "structure": {"cell": {"a": 10.394, "b": 6.313, "c": 4.538, "beta": 92.82}, "sites": [["K", "4i", 0.3392, 0, 0.6831], ["U", "2a", 0, 0, 0], ["O", "4i", 0.1258, 0, 0.2905], ["F", "8j", 0.1032, 0.2649, 0.8006]], "relaxed_in": "r²SCAN", "starting_structure": "a calculated one from the Alexandria database"}, "values": {"band_gap_eV": 5.08, "gap_type": "direct", "valence_top_at": "zone-boundary point k = (0.5, 0.5, −0.5)", "conduction_bottom_at": "zone-boundary point k = (0.5, 0.5, −0.5)", "least_direct_gap_eV": 5.08, "band_gap_with_spin_orbit_eV": 4.72, "gap_type_with_spin_orbit": "indirect", "least_direct_gap_with_spin_orbit_eV": 4.76}, "ground_state": {"method": "r²SCAN", "program": "our DFT code", "energy_above_hull_meV_per_atom": 28, "band_gap_eV": 2.96, "band_gap_with_spin_orbit_eV": 2.66, "magnetic_order": "none"}, "repeats": [{"of": "relaxation and ground state", "report": ["VASP relaxed K₂UO₂F₄ again in r²SCAN, from our DFT code's structure but with its own starting spins, with VASP's own PAW files and energies of the elements. Our DFT code's values are in brackets.", "It has space group C2/m, with a = 10.417 Å (10.394 Å), b = 6.292 Å (6.313 Å), c = 4.546 Å (4.538 Å), β = 92.91° (92.82°), and no atom shifted by more than 0.009 Å within the cell.", "Formation energy: −3.344 eV per atom (−3.327).", "Volume: 16.53 Å³ per atom (16.52).", "Gap in HSE06: 5.03 eV (5.08).", "Gap in r²SCAN: 2.93 eV (2.96).", "For the gap, VASP ran HSE06 on a coarse k-mesh. Its gap is corrected by the change in our DFT code's from that mesh to the ground state's, which is under 0.01 eV."], "run_times": {"this_calculation": ["The learned potential PET-OMat, finite-difference Hessian to precondition DFT's relaxation (9 atoms): 10 s on 4 vCPUs (AMD EPYC).", "Our DFT code, HSE06 single point with band energies (9 atoms, 30 k-points, bands at 2 k-points): 31 s on 16 vCPUs (Intel Xeon)."]}}], "notes_on_the_results": {"notes": ["The conduction bands are as low at the zone-boundary point k = (0, 0, 0.5), to within 0.01 eV.", "A uranyl group also absorbs light from about 2.5 eV (Skrodzki et al., 2018, Sci. Rep. 8, 11629), by an excitation within the group, which a band gap leaves out."]}, "run_times": {"this_property": ["Our DFT code, HSE06 single point with band energies, 2 runs (9 atoms): 25 s (36 k-points, bands at 1 k-point) and 70 s (60 k-points, bands at 4 k-points) on 16 vCPUs (Intel Xeon).", "Our DFT code, HSE06+SOC single point with band energies (9 atoms, 36 k-points, bands at 1 k-point): 2.2 min on 16 vCPUs (Intel Xeon).", "Together these used 61 vCPU-minutes."]}}